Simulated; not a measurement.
{"series": "the dangling bond left at site 172 in a stack of Si₃N₄ on the polar faces of Al₀.₂₅Ga₀.₇₅N, and in stacks of the same bonding, by the channel's share of Al", "what_changes": "the channel's share of Al", "about": "These values are gathered from the members' own records, and the series may have further members that aren't given here. A pair of members is compared in the methods that have both. The methods disagree on it if two put it in opposite orders, each by more than any stated margin, and it's otherwise too close to tell if one is within that margin. Signs are counted likewise. A percentage is null where the mean size is within the margin. Agreement between methods doesn't show that they're right.", "quantities": [{"quantity": "the level +1/0, in eV over the valence edge that each member names", "methods_and_checks": ["Plane-wave PAW DFT, with waves that fade out about a cutoff of 510 eV and end at 561, the one k-point (¼, ¼, ¼) and 0.01 eV of Gaussian smearing. The meta-GGA r²SCAN and the screened hybrid HSE06 each relaxed all the atoms, at a fixed lattice. Each cell is a periodic stack of 200 to 350 atoms or so, and a charge's images are corrected for in a model of layered dielectrics. Each charge has the lowest form that a search found near that site with the charge kept at the defect. Where a level lies outside the stack's gap, one of its charges is only metastable, and may lie several eV over a form that gives its carrier to the bands. A layer's band edges are calculated apart, in the same functional on a k-mesh, and lined up by the potential at its inner atoms. They are the bulk material's, and lack a thin layer's confinement, though a monolayer's are those of the lone sheet. A crystal's have r²SCAN's shift from spin–orbit coupling, which nothing else has, and a glass's lie in the tails of its bands. Against 10 measured levels of dangling bonds at Si and SiC under SiO₂, HSE06 was 0.58 eV off on average (28% of the gap). That failed our check, as it did no better between like cases than predicting no change. On Si its +1/0 levels were on average 0.31 eV too low (28%), and its 0/−1 levels 0.13 eV too high (12%). On SiC those of a C adatom over a second-layer C, which may not be the measured centre, were 2.01 eV too high (62%). On the hollow site, which was tried afterwards, its +1/0 level was 0.43 eV too low (13%), and its 0/−1 level 0.92 eV too high (28%). Against 46 measured levels of main-group defects in bulk crystals, placed in the middle of such stacks' channels, HSE06 gave a value for 43, and was 0.13 eV off on average (7% of the gap). That missed our marks, but beat predicting no change between like cases. Against 24 measured levels of transition metals placed likewise, HSE06 was 0.18 eV off on average (13% of the gap). That passed our check. Against 9 measured levels in insulators, which are less surely assigned, HSE06 gave a value for 7, and was 0.54 eV off on average (8% of the insulator's calculated gap), mostly too low. That missed our marks, but beat predicting no change between like cases. Against 36 measured valence offsets at insulators, HSE06 was 0.73 eV off on average (36% of their size), mostly too low. That missed our marks, but beat predicting no change between like cases. HSE06's isotropic hyperfine couplings were a median of 22% from 9 measured ones. That missed our marks, but beat predicting no change between like cases."], "members": [{"member": "0%: a dangling bond on N, backed by two Si, 3.4 Å into the amorphous Si₃N₄ from interface 2, the N face, (000-1), of GaN under Si₃N₄ (at H172), from the valence edge of GaN", "note": "In HSE06's charge +1 every held start rebonded, so that the defect left the site at which it was made, or spread into the glass. A level to a charge that stayed includes that rearrangement, which needn't be undone when the carrier returns.", "HSE06": 1.16, "HISS": 1.54, "TASK": 0.25}, {"member": "25%: a dangling bond on N, backed by two Si, 3.4 Å into the amorphous Si₃N₄ from interface 2, the N face, (000-1), of Al₀.₂₅Ga₀.₇₅N under Si₃N₄ (at H172), from the valence edge of Al₀.₂₅Ga₀.₇₅N", "note": "In HSE06's charge +1 every held start rebonded, so that the defect left the site at which it was made, or spread into the glass. A level to a charge that stayed includes that rearrangement, which needn't be undone when the carrier returns.", "HSE06": 1.45, "HISS": 1.84, "TASK": 0.52}], "agreement": {"margin": 0.05, "HISS against HSE06": {"on_each_member's_sign": {"agree": 2, "disagree": 0}, "on_each_pair's_order": {"agree": 1, "disagree": 0}, "mean_difference": 0.385, "mean_absolute_difference_as_percent_of_the_mean_size": 29.5, "mean_absolute_difference_in_changes_between_members_as_percent_of_their_mean_size": 3.4}, "TASK against HSE06": {"on_each_member's_sign": {"agree": 2, "disagree": 0}, "on_each_pair's_order": {"agree": 1, "disagree": 0}, "mean_difference": -0.92, "mean_absolute_difference_as_percent_of_the_mean_size": 70.5, "mean_absolute_difference_in_changes_between_members_as_percent_of_their_mean_size": 6.9}}}, {"quantity": "the level 0/−1, in eV over the valence edge that each member names", "methods_and_checks": ["Plane-wave PAW DFT, with waves that fade out about a cutoff of 510 eV and end at 561, the one k-point (¼, ¼, ¼) and 0.01 eV of Gaussian smearing. The meta-GGA r²SCAN and the screened hybrid HSE06 each relaxed all the atoms, at a fixed lattice. Each cell is a periodic stack of 200 to 350 atoms or so, and a charge's images are corrected for in a model of layered dielectrics. Each charge has the lowest form that a search found near that site with the charge kept at the defect. Where a level lies outside the stack's gap, one of its charges is only metastable, and may lie several eV over a form that gives its carrier to the bands. A layer's band edges are calculated apart, in the same functional on a k-mesh, and lined up by the potential at its inner atoms. They are the bulk material's, and lack a thin layer's confinement, though a monolayer's are those of the lone sheet. A crystal's have r²SCAN's shift from spin–orbit coupling, which nothing else has, and a glass's lie in the tails of its bands. Against 10 measured levels of dangling bonds at Si and SiC under SiO₂, HSE06 was 0.58 eV off on average (28% of the gap). That failed our check, as it did no better between like cases than predicting no change. On Si its +1/0 levels were on average 0.31 eV too low (28%), and its 0/−1 levels 0.13 eV too high (12%). On SiC those of a C adatom over a second-layer C, which may not be the measured centre, were 2.01 eV too high (62%). On the hollow site, which was tried afterwards, its +1/0 level was 0.43 eV too low (13%), and its 0/−1 level 0.92 eV too high (28%). Against 46 measured levels of main-group defects in bulk crystals, placed in the middle of such stacks' channels, HSE06 gave a value for 43, and was 0.13 eV off on average (7% of the gap). That missed our marks, but beat predicting no change between like cases. Against 24 measured levels of transition metals placed likewise, HSE06 was 0.18 eV off on average (13% of the gap). That passed our check. Against 9 measured levels in insulators, which are less surely assigned, HSE06 gave a value for 7, and was 0.54 eV off on average (8% of the insulator's calculated gap), mostly too low. That missed our marks, but beat predicting no change between like cases. Against 36 measured valence offsets at insulators, HSE06 was 0.73 eV off on average (36% of their size), mostly too low. That missed our marks, but beat predicting no change between like cases. HSE06's isotropic hyperfine couplings were a median of 22% from 9 measured ones. That missed our marks, but beat predicting no change between like cases."], "members": [{"member": "0%: a dangling bond on N, backed by two Si, 3.4 Å into the amorphous Si₃N₄ from interface 2, the N face, (000-1), of GaN under Si₃N₄ (at H172), from the valence edge of GaN", "note": "In HSE06's charge +1 every held start rebonded, so that the defect left the site at which it was made, or spread into the glass. A level to a charge that stayed includes that rearrangement, which needn't be undone when the carrier returns.", "HSE06": 1.71, "HISS": 2.09, "TASK": 1.36, "r²SCAN": 1.27}, {"member": "25%: a dangling bond on N, backed by two Si, 3.4 Å into the amorphous Si₃N₄ from interface 2, the N face, (000-1), of Al₀.₂₅Ga₀.₇₅N under Si₃N₄ (at H172), from the valence edge of Al₀.₂₅Ga₀.₇₅N", "note": "In HSE06's charge +1 every held start rebonded, so that the defect left the site at which it was made, or spread into the glass. A level to a charge that stayed includes that rearrangement, which needn't be undone when the carrier returns.", "HSE06": 1.96, "HISS": 2.38, "TASK": 1.62, "r²SCAN": 1.52}], "agreement": {"margin": 0.05, "HISS against HSE06": {"on_each_member's_sign": {"agree": 2, "disagree": 0}, "on_each_pair's_order": {"agree": 1, "disagree": 0}, "mean_difference": 0.4, "mean_absolute_difference_as_percent_of_the_mean_size": 21.8, "mean_absolute_difference_in_changes_between_members_as_percent_of_their_mean_size": 16.0}, "TASK against HSE06": {"on_each_member's_sign": {"agree": 2, "disagree": 0}, "on_each_pair's_order": {"agree": 1, "disagree": 0}, "mean_difference": -0.345, "mean_absolute_difference_as_percent_of_the_mean_size": 18.8, "mean_absolute_difference_in_changes_between_members_as_percent_of_their_mean_size": 4.0}, "r²SCAN against HSE06": {"on_each_member's_sign": {"agree": 2, "disagree": 0}, "on_each_pair's_order": {"agree": 1, "disagree": 0}, "mean_difference": -0.44, "mean_absolute_difference_as_percent_of_the_mean_size": 24.0, "mean_absolute_difference_in_changes_between_members_as_percent_of_their_mean_size": 0.0}}}, {"quantity": "the formation energy of charge +1, in eV, from the site with its H, with atoms exchanged with their elements and the Fermi level at the valence edge that each member names", "methods_and_checks": ["Plane-wave PAW DFT, with waves that fade out about a cutoff of 510 eV and end at 561, the one k-point (¼, ¼, ¼) and 0.01 eV of Gaussian smearing. The meta-GGA r²SCAN and the screened hybrid HSE06 each relaxed all the atoms, at a fixed lattice. Each cell is a periodic stack of 200 to 350 atoms or so, and a charge's images are corrected for in a model of layered dielectrics. Each charge has the lowest form that a search found near that site with the charge kept at the defect. Where a level lies outside the stack's gap, one of its charges is only metastable, and may lie several eV over a form that gives its carrier to the bands. A layer's band edges are calculated apart, in the same functional on a k-mesh, and lined up by the potential at its inner atoms. They are the bulk material's, and lack a thin layer's confinement, though a monolayer's are those of the lone sheet. A crystal's have r²SCAN's shift from spin–orbit coupling, which nothing else has, and a glass's lie in the tails of its bands. Against 10 measured levels of dangling bonds at Si and SiC under SiO₂, HSE06 was 0.58 eV off on average (28% of the gap). That failed our check, as it did no better between like cases than predicting no change. On Si its +1/0 levels were on average 0.31 eV too low (28%), and its 0/−1 levels 0.13 eV too high (12%). On SiC those of a C adatom over a second-layer C, which may not be the measured centre, were 2.01 eV too high (62%). On the hollow site, which was tried afterwards, its +1/0 level was 0.43 eV too low (13%), and its 0/−1 level 0.92 eV too high (28%). Against 46 measured levels of main-group defects in bulk crystals, placed in the middle of such stacks' channels, HSE06 gave a value for 43, and was 0.13 eV off on average (7% of the gap). That missed our marks, but beat predicting no change between like cases. Against 24 measured levels of transition metals placed likewise, HSE06 was 0.18 eV off on average (13% of the gap). That passed our check. Against 9 measured levels in insulators, which are less surely assigned, HSE06 gave a value for 7, and was 0.54 eV off on average (8% of the insulator's calculated gap), mostly too low. That missed our marks, but beat predicting no change between like cases. Against 36 measured valence offsets at insulators, HSE06 was 0.73 eV off on average (36% of their size), mostly too low. That missed our marks, but beat predicting no change between like cases. HSE06's isotropic hyperfine couplings were a median of 22% from 9 measured ones. That missed our marks, but beat predicting no change between like cases."], "members": [{"member": "0%: a dangling bond on N, backed by two Si, 3.4 Å into the amorphous Si₃N₄ from interface 2, the N face, (000-1), of GaN under Si₃N₄ (at H172), from the valence edge of GaN", "note": "In HSE06's charge +1 every held start rebonded, so that the defect left the site at which it was made, or spread into the glass. A level to a charge that stayed includes that rearrangement, which needn't be undone when the carrier returns.", "HSE06": 0.99, "HISS": 0.71}, {"member": "25%: a dangling bond on N, backed by two Si, 3.4 Å into the amorphous Si₃N₄ from interface 2, the N face, (000-1), of Al₀.₂₅Ga₀.₇₅N under Si₃N₄ (at H172), from the valence edge of Al₀.₂₅Ga₀.₇₅N", "note": "In HSE06's charge +1 every held start rebonded, so that the defect left the site at which it was made, or spread into the glass. A level to a charge that stayed includes that rearrangement, which needn't be undone when the carrier returns.", "HSE06": 0.7, "HISS": 0.4}], "agreement": {"margin": 0.05, "HISS against HSE06": {"on_each_member's_sign": {"agree": 2, "disagree": 0}, "on_each_pair's_order": {"agree": 1, "disagree": 0}, "mean_difference": -0.29, "mean_absolute_difference_as_percent_of_the_mean_size": 34.3, "mean_absolute_difference_in_changes_between_members_as_percent_of_their_mean_size": 6.9}}}, {"quantity": "the formation energy of charge 0, in eV, from the site with its H, with atoms exchanged with their elements", "methods_and_checks": ["Plane-wave PAW DFT, with waves that fade out about a cutoff of 510 eV and end at 561, the one k-point (¼, ¼, ¼) and 0.01 eV of Gaussian smearing. The meta-GGA r²SCAN and the screened hybrid HSE06 each relaxed all the atoms, at a fixed lattice. Each cell is a periodic stack of 200 to 350 atoms or so, and a charge's images are corrected for in a model of layered dielectrics. Each charge has the lowest form that a search found near that site with the charge kept at the defect. Where a level lies outside the stack's gap, one of its charges is only metastable, and may lie several eV over a form that gives its carrier to the bands. A layer's band edges are calculated apart, in the same functional on a k-mesh, and lined up by the potential at its inner atoms. They are the bulk material's, and lack a thin layer's confinement, though a monolayer's are those of the lone sheet. A crystal's have r²SCAN's shift from spin–orbit coupling, which nothing else has, and a glass's lie in the tails of its bands. Against 10 measured levels of dangling bonds at Si and SiC under SiO₂, HSE06 was 0.58 eV off on average (28% of the gap). That failed our check, as it did no better between like cases than predicting no change. On Si its +1/0 levels were on average 0.31 eV too low (28%), and its 0/−1 levels 0.13 eV too high (12%). On SiC those of a C adatom over a second-layer C, which may not be the measured centre, were 2.01 eV too high (62%). On the hollow site, which was tried afterwards, its +1/0 level was 0.43 eV too low (13%), and its 0/−1 level 0.92 eV too high (28%). Against 46 measured levels of main-group defects in bulk crystals, placed in the middle of such stacks' channels, HSE06 gave a value for 43, and was 0.13 eV off on average (7% of the gap). That missed our marks, but beat predicting no change between like cases. Against 24 measured levels of transition metals placed likewise, HSE06 was 0.18 eV off on average (13% of the gap). That passed our check. Against 9 measured levels in insulators, which are less surely assigned, HSE06 gave a value for 7, and was 0.54 eV off on average (8% of the insulator's calculated gap), mostly too low. That missed our marks, but beat predicting no change between like cases. Against 36 measured valence offsets at insulators, HSE06 was 0.73 eV off on average (36% of their size), mostly too low. That missed our marks, but beat predicting no change between like cases. HSE06's isotropic hyperfine couplings were a median of 22% from 9 measured ones. That missed our marks, but beat predicting no change between like cases."], "members": [{"member": "0%: a dangling bond on N, backed by two Si, 3.4 Å into the amorphous Si₃N₄ from interface 2, the N face, (000-1), of GaN under Si₃N₄ (at H172), from the valence edge of GaN", "note": "In HSE06's charge +1 every held start rebonded, so that the defect left the site at which it was made, or spread into the glass. A level to a charge that stayed includes that rearrangement, which needn't be undone when the carrier returns.", "HSE06": 2.15, "HISS": 2.25, "r²SCAN": 1.93}, {"member": "25%: a dangling bond on N, backed by two Si, 3.4 Å into the amorphous Si₃N₄ from interface 2, the N face, (000-1), of Al₀.₂₅Ga₀.₇₅N under Si₃N₄ (at H172), from the valence edge of Al₀.₂₅Ga₀.₇₅N", "note": "In HSE06's charge +1 every held start rebonded, so that the defect left the site at which it was made, or spread into the glass. A level to a charge that stayed includes that rearrangement, which needn't be undone when the carrier returns.", "HSE06": 2.15, "HISS": 2.25, "r²SCAN": 1.93}], "agreement": {"margin": 0.05, "all methods": {"on_each_member's_sign": {"agree": 2, "disagree": 0}, "on_each_pair's_order": {"agree": 0, "disagree": 0, "too_close_to_tell": 1}}, "HISS against HSE06": {"on_each_member's_sign": {"agree": 2, "disagree": 0}, "on_each_pair's_order": {"agree": 0, "disagree": 0, "too_close_to_tell": 1}, "mean_difference": 0.1, "mean_absolute_difference_as_percent_of_the_mean_size": 4.7, "mean_absolute_difference_in_changes_between_members_as_percent_of_their_mean_size": null}, "r²SCAN against HSE06": {"on_each_member's_sign": {"agree": 2, "disagree": 0}, "on_each_pair's_order": {"agree": 0, "disagree": 0, "too_close_to_tell": 1}, "mean_difference": -0.22, "mean_absolute_difference_as_percent_of_the_mean_size": 10.2, "mean_absolute_difference_in_changes_between_members_as_percent_of_their_mean_size": null}}}, {"quantity": "the formation energy of charge −1, in eV, from the site with its H, with atoms exchanged with their elements and the Fermi level at the valence edge that each member names", "methods_and_checks": ["Plane-wave PAW DFT, with waves that fade out about a cutoff of 510 eV and end at 561, the one k-point (¼, ¼, ¼) and 0.01 eV of Gaussian smearing. The meta-GGA r²SCAN and the screened hybrid HSE06 each relaxed all the atoms, at a fixed lattice. Each cell is a periodic stack of 200 to 350 atoms or so, and a charge's images are corrected for in a model of layered dielectrics. Each charge has the lowest form that a search found near that site with the charge kept at the defect. Where a level lies outside the stack's gap, one of its charges is only metastable, and may lie several eV over a form that gives its carrier to the bands. A layer's band edges are calculated apart, in the same functional on a k-mesh, and lined up by the potential at its inner atoms. They are the bulk material's, and lack a thin layer's confinement, though a monolayer's are those of the lone sheet. A crystal's have r²SCAN's shift from spin–orbit coupling, which nothing else has, and a glass's lie in the tails of its bands. Against 10 measured levels of dangling bonds at Si and SiC under SiO₂, HSE06 was 0.58 eV off on average (28% of the gap). That failed our check, as it did no better between like cases than predicting no change. On Si its +1/0 levels were on average 0.31 eV too low (28%), and its 0/−1 levels 0.13 eV too high (12%). On SiC those of a C adatom over a second-layer C, which may not be the measured centre, were 2.01 eV too high (62%). On the hollow site, which was tried afterwards, its +1/0 level was 0.43 eV too low (13%), and its 0/−1 level 0.92 eV too high (28%). Against 46 measured levels of main-group defects in bulk crystals, placed in the middle of such stacks' channels, HSE06 gave a value for 43, and was 0.13 eV off on average (7% of the gap). That missed our marks, but beat predicting no change between like cases. Against 24 measured levels of transition metals placed likewise, HSE06 was 0.18 eV off on average (13% of the gap). That passed our check. Against 9 measured levels in insulators, which are less surely assigned, HSE06 gave a value for 7, and was 0.54 eV off on average (8% of the insulator's calculated gap), mostly too low. That missed our marks, but beat predicting no change between like cases. Against 36 measured valence offsets at insulators, HSE06 was 0.73 eV off on average (36% of their size), mostly too low. That missed our marks, but beat predicting no change between like cases. HSE06's isotropic hyperfine couplings were a median of 22% from 9 measured ones. That missed our marks, but beat predicting no change between like cases."], "members": [{"member": "0%: a dangling bond on N, backed by two Si, 3.4 Å into the amorphous Si₃N₄ from interface 2, the N face, (000-1), of GaN under Si₃N₄ (at H172), from the valence edge of GaN", "note": "In HSE06's charge +1 every held start rebonded, so that the defect left the site at which it was made, or spread into the glass. A level to a charge that stayed includes that rearrangement, which needn't be undone when the carrier returns.", "HSE06": 3.86, "HISS": 4.34, "r²SCAN": 3.2}, {"member": "25%: a dangling bond on N, backed by two Si, 3.4 Å into the amorphous Si₃N₄ from interface 2, the N face, (000-1), of Al₀.₂₅Ga₀.₇₅N under Si₃N₄ (at H172), from the valence edge of Al₀.₂₅Ga₀.₇₅N", "note": "In HSE06's charge +1 every held start rebonded, so that the defect left the site at which it was made, or spread into the glass. A level to a charge that stayed includes that rearrangement, which needn't be undone when the carrier returns.", "HSE06": 4.11, "HISS": 4.62, "r²SCAN": 3.45}], "agreement": {"margin": 0.05, "all methods": {"on_each_member's_sign": {"agree": 2, "disagree": 0}, "on_each_pair's_order": {"agree": 1, "disagree": 0}}, "HISS against HSE06": {"on_each_member's_sign": {"agree": 2, "disagree": 0}, "on_each_pair's_order": {"agree": 1, "disagree": 0}, "mean_difference": 0.495, "mean_absolute_difference_as_percent_of_the_mean_size": 12.4, "mean_absolute_difference_in_changes_between_members_as_percent_of_their_mean_size": 12.0}, "r²SCAN against HSE06": {"on_each_member's_sign": {"agree": 2, "disagree": 0}, "on_each_pair's_order": {"agree": 1, "disagree": 0}, "mean_difference": -0.66, "mean_absolute_difference_as_percent_of_the_mean_size": 16.6, "mean_absolute_difference_in_changes_between_members_as_percent_of_their_mean_size": 0.0}}}]}